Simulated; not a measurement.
{"formula": "K2Tl2CrCl6", "space_group": "C2/m", "property": "orbital make-up of the electronic states", "method": {"name": "r²SCAN+U+rVV10 (U = 1 eV on Cr), with Löwdin's projections of the states", "program": "our DFT code", "known_error": "In our tests on eleven compounds of Cr to Ni, VASP's U, which acts on other orbitals than our DFT code's, gave the d states 1 to 9 points more of the valence edge, in one made the lowest empty state another band's, and moved the d states' centre up by up to 0.4 eV and the anion's p down by up to 0.6 in the five where those were compared, while another choice of orbitals often changes a share by 10 to 60% of itself."}, "notes": ["Our DFT code projects the states on free atoms' orbitals, made orthogonal by Löwdin's method, and our own script averages over energy, so counts and shares are approximate.", "A shell's centre is the mean energy of the middle 80% of its filled states, over all its element's atoms, and its marks are the means around their 10% and 90% points. Its count includes its share of the bonds, so a formally empty shell has one too.", "Energies are from the valence-band top, and states are counted down to −17 eV. A shell may have gaps between its marks, so its centre is a mean and needn't be a level. Weight in a distant band can pull a mark far out, and the centre too.", "The U lowers the filled states of the shell that it acts on and raises the empty ones, so these figures depend on its size.", "The shares of the highest filled and the lowest empty state are means over any states that are degenerate with them. Those within 0.3 eV can differ, since a flatter band nearby can outweigh that state.", "The rest of the states lies in shells that aren't named, such as most elements' outer s, or in no orbital, as between the atoms. Most metals' empty p shells aren't projected on, so their neighbours' counts and shares take in part of that weight.", "These states are calculated without spin–orbit coupling, which would split Tl 6p.", "The remaining notes are on the crystal's structure and ground state.", "In our tests on five chlorides and bromides, the gap in r²SCAN with a U was up to 1.5 eV too narrow.", "r²SCAN+U+rVV10 can choose the wrong magnetic order, or give one to a crystal that really has none."], "caution": "The crystal's structure or ground state is in some doubt; see the notes after the results.", "values": {"filled_shells": {"K 3p": {"electrons_per_atom": 6.0, "centre_eV": -13.33, "lower_mark_eV": -13.4, "upper_mark_eV": -13.3}, "Tl 6s": {"electrons_per_atom": 1.9, "centre_eV": -4.58, "lower_mark_eV": -6.0, "upper_mark_eV": -1.9}, "Tl 6p": {"electrons_per_atom": 0.8, "centre_eV": null, "lower_mark_eV": null, "upper_mark_eV": -2.4}, "Cr 3d": {"electrons_per_atom": 4.6, "centre_eV": -1.71, "lower_mark_eV": -4.2, "upper_mark_eV": -0.1}, "Cl 3p": {"electrons_per_atom": 5.6, "centre_eV": -3.24, "lower_mark_eV": -4.5, "upper_mark_eV": -2.2}}, "shares_within_0.3_eV_of_the_valence_band_top_percent": {"Cr 3d": 71, "Cl 3p": 24, "Tl 6p": 1, "the rest": 5}, "shares_within_0.3_eV_of_the_conduction_band_bottom_percent": {"Cr 3d": 65, "Cl 3p": 19, "Tl 6p": 9, "Tl 6s": 1, "the rest": 7}, "shares_of_the_highest_filled_state_percent": {"Cr 3d": 69, "Cl 3p": 25, "Tl 6s": 1, "the rest": 5}, "shares_of_the_lowest_empty_state_percent": {"Cr 3d": 60, "Tl 6p": 19, "Cl 3p": 13, "the rest": 8}, "other_spins_edge_below_the_valence_band_top_eV": 1.64, "other_spins_edge_above_the_conduction_band_bottom_eV": 0.89, "top_and_bottom_have_opposite_spins": false}, "structure": {"cell": {"a": 7.668, "b": 12.214, "c": 7.417, "beta": 108.34}, "sites": [["K", "4g", 0, 0.345, 0], ["Tl", "4h", 0, 0.1817, 0.5], ["Cr", "2a", 0, 0, 0], ["Cl", "4i", 0.2144, 0, 0.7398], ["Cl", "8j", 0.1985, 0.1386, 0.1939]], "relaxed_in": "r²SCAN+U+rVV10 (U = 1 eV on Cr)", "starting_structure": "a calculated one from the Alexandria database"}, "ground_state": {"method": "r²SCAN+U+rVV10", "program": "our DFT code", "energy_above_hull_meV_per_atom": 56, "magnetic_order": "ferromagnetic", "kind_of_order_is_decided_in_this_method": false}, "notes_on_the_results": {"notes": ["Part of Tl 6p lies far down, among the s bands, which pull its lower mark down to −15.5 eV, and can pull its centre too, which comes out at −5.77 eV, so neither is given as a value.", "The highest energy at which K 3p holds most of the states is −13.25 eV, and the next band begins 2.05 eV above that.", "The remaining notes are on the crystal's structure and ground state.", "The magnetic order is undecided, since the lowest states are too close to rank with confidence. The spins lie 7.2 Å or more apart and hardly couple, so they would be paramagnetic at all but the lowest temperatures.", "The gap depends on the order: in r²SCAN+U+rVV10 and on the same k-points, another state, with opposed spins and no net moment, has a gap that is 0.14 eV wider.", "The electrons with a U may settle in several states, and this is the lowest that a search found in this cell."]}, "run_times": {"this_property": ["Our DFT code, r²SCAN+U+rVV10 single point with density of states (11 atoms, 4×4×4 k-mesh, 648-point k-mesh for the density of states, spin-polarised): 1.7 min on 16 vCPUs (Intel Xeon)."]}}